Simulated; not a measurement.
{"fragment": "I", "formula": "I", "covered_by": "hfac*, 2 in the cell, or 1.3 a nm²", "abbreviations": {"hfac": "hexafluoroacetylacetonate, C5HO2F6"}, "face": "Rh(111)", "about": "Part of a network of reactions for the thermal atomic layer deposition of Rh on itself. The slab was cut from the crystal at rev-vdW-DF2's lattice (a = 3.811 Å), and is 6.6 Å thick, with its lowest 50% of atoms held. In rev-vdW-DF2's tests of this slab with Cl, CO and an adatom, a finer k-mesh than the energies' moved an energy of adsorption by up to 0.01 eV (0.6%), a wider cell (where the site was the same) by 0.04 eV (2.1%), and more held layers by 0.06 eV (3.0%), where the percentages are of those energies' mean size. The clean slab has no moment in rev-vdW-DF2, but r²SCAN+rVV10 has a magnetic state that is 3 meV an atom lower, which isn't used.", "method": "Plane-wave PAW DFT in our DFT code. rev-vdW-DF2 made the structures and vibrations, from starts that learned potentials proposed, and r²SCAN+rVV10, optB88-vdW and RPBE are single points on those structures. optB88-vdW is close kin to rev-vdW-DF2, so their agreement shows little. RPBE has no dispersion, so it binds large fragments too weakly, to the slab and to each other. A star marks what is adsorbed. Energies are electronic, with no zero-point energy unless they say so. PET-MAD ran with D3 dispersion. The slab is Rh100, with its lowest 50 atoms held, in a cell of 1.57 nm² by 25 Å, with a dipole correction. Its k-mesh is 2×2 shifted for structures and 3×3 for energies, which are extrapolated from a Gaussian smearing of 0.2 eV. Each energy had a search for lower electronic states. rev-vdW-DF2's also tested for a magnet, and the other methods have spin only where it found one. In a bond or a structure the slab's atoms are marked (s) and the layer's (l), and z is from the slab's highest atom under the layer alone. Atoms count as bonded within 1.22 times the sum of their covalent radii plus 0.1 Å, and hollows of different stacking aren't told apart. Wavenumbers are with the slab held still, so by the reduced mass the stretch of a bond to one of its atoms is too low, by up to about half where that atom is much the lighter. The layer is held still too, so the stretch of a heavy atom's bond to one of its light atoms can be several times too low. The layer's copies are spectators, and whatever the equation names is added to them. Every structure has that same count, which stay whole on the slab but are arranged anew, and its energy is taken against the layer alone, as its own search arranged it, which needn't be the lowest way. What is added can squeeze the spectators into the rest of a small cell, which can cost more than on a wide face at this coverage. Only a metal atom that is added, bare or in a complex, may bond to spectators, and not if one of its ligands is their like. Any other bond to one counts as another species, and so as another step. Whether such a layer would form, or last at a process's temperature, isn't tested here.", "the_layer_alone_in_rev-vdW-DF2": {"copies_by_their_bonds": {"C to 1 Rh (×3); O to 1 Rh; O to 2 Rh": 2}}, "known_errors": ["Against 9 binding energies of H, O and small molecules on Ru, Rh and Ir, derived from measurements, the mean absolute error was 0.33 eV (29% of the mean size) in rev-vdW-DF2, 0.49 (43%) in r²SCAN+rVV10, 0.33 (29%) in optB88-vdW and 0.29 (25%) in RPBE. In rev-vdW-DF2, all of them were too strong. RPBE's error is mostly that of NH₃ and two alkanes, which it binds too weakly or not at all. In rev-vdW-DF2, 7 differences between them of over 0.2 eV (0.61 on average) were 25% off, and 100% had the right sign. So rev-vdW-DF2 missed our pass mark (0.2 eV and 25%, with differences under 50% off and 85% right in sign). Trends between faces are barely tested. No measured case had a halogen, a precursor or a large ligand, or was on Mo or a compound.", "That check is of clean faces. Among spectators only two values were checked, water's binding among O on Ru and CO's barrier to burning among O on Rh (with 0.44 of a layer, against the measured 0.5), and the mean absolute error was 0.18 eV (20% of the mean size) in rev-vdW-DF2, 0.33 (37%) in r²SCAN+rVV10, 0.18 (21%) in optB88-vdW and 0.27 (30%) in RPBE. These are too few for a pass.", "A lower arrangement may exist. A fragment that is no step's reactant has seldom had such a start.", "Of 161 random states and tops on covered faces, a search twice as long from another seed found one lower by over 0.1 eV for 29 (18%), by 1.12 eV at most, and only a higher one for 25. It found one for 1 of the 2 that had none.", "In 14 random cases with no spin in the narrower cells, VASP's r²SCAN+rVV10 gave the saddles' heights over their two ends within 0.008 eV of this program's on average (1.0% of their mean size), and 0.04 eV at worst."], "search": "The learned potential PET-MAD relaxed 73 starts, and then 32 changes to the lowest. Another learned potential relaxed the lowest again. DFT relaxed 4 of the proposed structures.", "reaction": "I(g) → I*", "its_energy_eV": {"covered": {"rev-vdW-DF2": -3.48, "r²SCAN+rVV10": -3.69, "optB88-vdW": -3.42, "RPBE": -2.64, "range": "1.05 eV, 32% of their mean size (0.27 eV without RPBE)", "signs": "agree"}, "clean": {"rev-vdW-DF2": -3.4, "r²SCAN+rVV10": -3.62, "optB88-vdW": -3.31, "RPBE": -2.64}}, "rise_from_the_clean_face_eV": {"rev-vdW-DF2": -0.08, "r²SCAN+rVV10": -0.07, "optB88-vdW": -0.11, "RPBE": 0.01, "range": "0.12 eV, of values near zero (0.04 eV without RPBE)", "signs": "too near zero to tell"}, "in_rev-vdW-DF2": {"bonded": "I to 3 Rh", "bonded_on_the_clean_face": "I to 3 Rh", "bonds_to_the_slab_Å": {"I1–Rh(s)": [2.65, 2.67, 2.68]}, "bader_charge_e": 0.06, "work_function_eV": {"the_layer_alone": 5.93, "with_it": 5.75}, "wavenumbers_cm-1": "69 76 133", "to_the_nearest_spectators_Å": ["I1–F(l) 3.40", "I1–F(l) 3.66"], "structure_Å": "I1 0.00 0.00 1.93; Rh(s) -1.41 0.84 -0.20; Rh(s) 0.00 -1.57 -0.21; Rh(s) 1.37 0.81 -0.21; F(l) -0.27 3.33 2.57; F(l) -3.47 -0.97 2.58"}, "notes": ["Some of the clean face's values are from a cell of another width."], "run_times": ["a search for a fragment's layers with the learned potential PET-MAD (184 atoms): 4,902 s on 16 vCPUs (AMD EPYC).", "anneals by molecular dynamics, and relaxations with a learned potential, and not DFT (128 atoms): 99 s on one shared H100.", "relaxations with a learned potential, and not DFT, 2 runs (128 to 129 atoms): 2 s each on one shared H100.", "rev-vdW-DF2 relaxation of a slab in our DFT code, 8 runs (128 to 129 atoms): 192 to 644 s each on 16 vCPUs (AMD EPYC, Intel Xeon).", "rev-vdW-DF2 single point on a slab in our DFT code, with a search for lower electronic states, 4 runs (128 to 129 atoms): 104 to 2,424 s each on 16 vCPUs (AMD EPYC, Intel Xeon).", "a search for a fragment's poses with the learned potential PET-MAD (101 atoms): 93 s on 16 vCPUs (Intel Xeon).", "a search for a fragment's poses among spectators with the learned potential PET-MAD (129 atoms): 437 s on 16 vCPUs (AMD EPYC).", "r²SCAN+rVV10 single point on a slab in our DFT code, with a search for lower electronic states, 2 runs (128 to 129 atoms): 423 to 762 s each on 16 vCPUs (AMD EPYC, Intel Xeon).", "optB88-vdW single point on a slab in our DFT code, with a search for lower electronic states, 2 runs (128 to 129 atoms): 393 to 548 s each on 16 vCPUs (Intel Xeon).", "RPBE single point on a slab in our DFT code, with a search for lower electronic states, 2 runs (128 to 129 atoms): 91 to 145 s each on 16 vCPUs (AMD EPYC).", "rev-vdW-DF2 force constants of an adsorbate by finite differences in our DFT code (129 atoms): 205 s on 16 vCPUs (AMD EPYC)."]}